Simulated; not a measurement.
{"material": "amorphous HfSiO₄", "defect": "interstitial Ag", "method": "These results are calculated by density functional theory, in the hybrid HSE06 unless a key names another functional. The film is modelled by 6 periodic cells, with no surface, which were chosen from 8 for a low energy, a wide gap and few dangling bonds. First the learned potential PET-MAD-S 1.6 quenched them from the melt at about 70 K/ps, with springs to keep hot anions from pairing. r²SCAN then aged each by keeping whichever of over 100 local disturbances lowered it, and r²SCAN+rVV10 relaxed it to zero stress. Plain r²SCAN then relaxed its atoms once more. Each site is a random hollow of a cell. The film only relaxes about the defect, and isn't melted or annealed with it, so an impurity that was there during growth may be bonded otherwise. The search can move the defect by a bond or more, and to another place at each charge. Our plane-wave PAW DFT code relaxed each charge at fixed volume and spin, first in r²SCAN (500 eV) from distorted starts and from the neighbouring charges' structures, and then in HSE06 (450 eV) from the best of those, and at some sites also from the bond that two holes make in the cell with nothing added, at Γ. Spin–orbit coupling and zero-point motion are left out. Charged cells have Kumagai and Oba's correction, and vertical levels that of Gake et al., both in our own code, with the film's dielectric constants from perturbation theory in r²SCAN, at Γ in one to three of its cells. A carrier that is trapped away from the defect gets a point charge of its own, even in a neutral cell. Where such a neutral has one pair and no spin, the defect's point charge is shifted by the dipole of the ions' moves. With a distant carrier the correction is rough, and can be off by more than the error stated below.", "known_error": "In our tests, mostly on vacancies, H and main-group guests in oxides and nitrides, a site's thermodynamic level in HSE06 moved by 0.05 eV in VASP at the same structures (root mean square), by 0.2 in a cell four times as large, and by 0.2 with 60% more starts, which moved a mean of six sites by 0.1. Most hardly moved, and a few by 1 eV or more. Those starts moved HSE06's vertical levels by 0.4 eV, and formation energies in both HSE06 and r²SCAN by 0.2, apart from two sites in Si₃N₄. Where we compared them, HSE06's gaps of such cells lay from about 1.5 eV under measured ones (SiO₂ and AlN) to about 1 over (Nb₂O₅), so whether a level near an edge is in a real film's gap isn't settled.", "check_against_measurements": "In HSE06, eleven vertical levels in amorphous oxides were 0.9 eV from measured absorption, photoemission and detrapping energies (root mean square), which misses our bar of 0.6, though an absorption also has the attraction that these leave out. The error in a change was 1.2 eV, against 2.1 for predicting none. HSE06's thermodynamic levels in two silicate glasses failed against redox potentials in melts: under 80% of pairs were in order, and changes were worse than predicting none. A melt compensates each charge and these cells don't, and the errors follow the defect's charge, by about 1 eV for each unit.", "definitions": "A level is the Fermi level at which two relaxed charges are equal in energy, whatever barrier lies between them. A vertical level keeps the atoms of its first charge, and has no attraction between electron and hole. Each method's edges are its own highest filled and lowest empty levels of the same cell with nothing added. They can be tail states, and they and the film's own traps can lie on the miscoordinated atoms that a fast quench leaves. U is the level at which a charge gains an electron less that at which it loses one. It is given only at sites where every carrier is on or beside the defect, and the spin on the Ag changes in both steps with no bond between anions made or broken, so its mean needn't be the difference of the mean levels. A carrier counts as spread if under about half of it lies in a sphere of 15 atoms' volume. So small a cell can't hold a shallow, hydrogen-like state. A state with no unpaired electron is spin-restricted. Each method has its own state of each charge, which is the lowest that it found before any correction, except that one with a spread carrier has to be 0.7 eV lower to count, and one with a carrier trapped elsewhere 0.5 eV. Charges that weren't tried can be lower, as the film itself can trap further carriers. A bond is any contact within 0.45 Å of the covalent radii's sum that no third atom bridges at over 80°. But two cations, or two anions, that have two N or O neighbours in common count as bonded only if they share a filled orbital near the gap. Formation energies have the Fermi level at the method's own valence edge, and exchange atoms with fcc Ag. They leave out what the glass itself gained, where undoing the defect shows a gain. If the Ag held all the change, its formal valence would be the charge. An atom's spin or share is that in its Voronoi cell. Where a state lists contacts between the film's cations, two that have an N or O neighbour in common appear only if they share a filled orbital near the gap. A real bond can be missing from that list.", "charges_tried": ["+3", "+2", "+1", "0", "−1"], "site": "5 of 6", "place_angstrom": [1.04, 5.14, 2.85], "the_host_cells_atoms_by_number_of_bonds_in_r2scan": {"Hf": {"5": 5, "6": 9, "7": 4}, "O": {"2": 40, "3": 29, "4": 3}, "Si": {"4": 18}}, "structure_before_relaxing_made_from_the_r2scan_host": {"lattice_angstrom": [[11.917, 0.089, -0.048], [0.1, 10.959, -0.023], [-0.044, -0.022, 11.707]], "positions_angstrom": {"Hf1": [8.77, 1.28, 11.3], "Hf2": [3.52, 7.93, 1.06], "Hf3": [5.63, 10.28, 0.23], "Hf4": [7.26, 10.35, 9.0], "Hf5": [11.68, 1.98, 4.82], "Hf6": [3.83, 9.63, 4.35], "Hf7": [6.43, 8.06, 6.2], "Hf8": [4.87, 8.41, 9.19], "Hf9": [7.52, 6.52, 8.94], "Hf10": [10.15, 3.34, 2.2], "Hf11": [7.11, 8.44, 2.9], "Hf12": [7.24, 3.29, 9.19], "Hf13": [11.33, 5.19, 5.19], "Hf14": [0.29, 3.2, 10.49], "Hf15": [1.76, 10.79, 9.39], "Hf16": [8.92, 8.49, 11.28], "Hf17": [0.06, 0.48, 0.44], "Hf18": [10.35, 4.05, 7.98], "O19": [3.36, 3.97, 8.41], "O20": [3.06, 6.53, 9.05], "O21": [10.43, 0.71, 10.25], "O22": [10.52, 1.32, 3.08], "O23": [12.01, 10.23, 8.63], "O24": [5.75, 6.94, 8.07], "O25": [9.33, 9.65, 9.22], "O26": [10.73, 4.71, 10.14], "O27": [1.11, 6.04, 4.98], "O28": [8.04, 8.33, 4.79], "O29": [8.25, 10.84, 2.82], "O30": [1.53, 7.56, 7.08], "O31": [10.36, 8.79, 5.96], "O32": [9.82, 6.41, 4.9], "O33": [5.85, 2.89, 10.71], "O34": [8.52, 4.91, 8.46], "O35": [10.9, 3.3, 6.06], "O36": [6.68, 6.6, 2.67], "O37": [0.69, 7.6, 9.62], "O38": [2.1, 0.93, 7.92], "O39": [6.04, 6.36, 5.38], "O40": [10.88, 8.17, 11.49], "O41": [10.05, 0.55, 7.5], "O42": [5.52, 9.01, 1.8], "O43": [1.62, 1.9, 5.44], "O44": [7.21, 8.32, 9.88], "O45": [6.12, 0.85, 1.35], "O46": [4.07, 4.96, 10.86], "O47": [11.17, 2.48, 0.46], "O48": [8.79, 6.39, 10.75], "O49": [5.72, 9.12, 4.58], "O50": [7.51, 0.25, 7.24], "O51": [1.34, 0.48, 1.91], "O52": [11.59, 3.72, 3.56], "O53": [8.39, 8.41, 1.4], "O54": [8.7, 1.75, 5.4], "O55": [8.72, 2.66, 7.79], "O56": [5.89, 9.38, 7.68], "O57": [8.45, 2.06, 1.49], "O58": [3.17, 10.62, 5.87], "O59": [5.26, 4.59, 3.55], "O60": [1.71, 7.49, 0.34], "O61": [3.64, 10.64, 0.53], "O62": [10.53, 9.63, 3.43], "O63": [11.61, 11.06, 5.31], "O64": [3.98, 2.03, 6.62], "O65": [7.8, 10.4, 11.31], "O66": [11.17, 5.58, 7.12], "O67": [5.84, 3.29, 7.88], "O68": [8.3, 7.44, 7.07], "O69": [1.64, 4.57, 10.28], "O70": [4.63, 8.21, 11.17], "O71": [11.74, 2.81, 8.69], "O72": [3.7, 0.37, 3.22], "O73": [0.91, 9.76, 11.18], "O74": [3.19, 7.84, 5.03], "O75": [5.96, 4.7, 0.99], "O76": [5.39, 10.35, 9.91], "O77": [4.39, 4.5, 6.05], "O78": [10.21, 10.81, 1.0], "O79": [7.63, 1.3, 9.68], "O80": [8.87, 3.71, 3.67], "O81": [2.84, 9.01, 8.9], "O82": [6.82, 2.05, 3.62], "O83": [2.78, 9.19, 2.49], "O84": [6.51, 5.19, 10.09], "O85": [8.66, 3.46, 10.85], "O86": [9.91, 4.9, 1.0], "O87": [6.94, 3.88, 5.46], "O88": [0.75, 8.63, 4.77], "O89": [1.23, 1.33, 10.74], "O90": [4.13, 6.35, 1.94], "Si91": [8.7, 1.27, 6.96], "Si92": [7.29, 1.24, 2.34], "Si93": [7.84, 2.89, 4.58], "Si94": [0.51, 8.15, 11.15], "Si95": [2.66, 1.13, 6.41], "Si96": [5.55, 4.38, 11.16], "Si97": [5.65, 4.84, 5.11], "Si98": [10.5, 10.73, 8.84], "Si99": [9.23, 7.66, 5.71], "Si100": [9.9, 10.86, 2.62], "Si101": [9.46, 4.92, 11.15], "Si102": [11.31, 9.56, 4.89], "Si103": [1.93, 7.63, 8.61], "Si104": [4.38, 3.44, 7.26], "Si105": [5.5, 5.56, 2.29], "Si106": [2.92, 10.8, 1.99], "Si107": [3.04, 4.97, 9.63], "Si108": [1.69, 7.47, 5.45], "Ag109": [1.04, 5.14, 2.85]}}, "gap_in_hse06_ev": 5.92, "gap_in_r2scan_ev": 4.71, "levels": [{"charges": "+3/+2", "above_valence_edge_in_hse06_ev": 0.78, "below_conduction_edge_in_hse06_ev": 5.14, "above_valence_edge_in_r2scan_ev": -0.51, "notes_on_hse06": ["Here a carrier lies mainly on the film's atoms beyond the defect's first neighbours at charge +3, in a trap that the film has anyway or that the defect made."]}, {"charges": "+2/+1", "above_valence_edge_in_hse06_ev": -0.04, "below_conduction_edge_in_hse06_ev": 5.96, "above_valence_edge_in_r2scan_ev": -0.48, "notes_on_hse06": ["Here it lies below the valence edge, so charge +2 is at best metastable."]}, {"charges": "+1/0", "above_valence_edge_in_hse06_ev": 4.72, "below_conduction_edge_in_hse06_ev": 1.2, "above_valence_edge_in_r2scan_ev": 3.88}, {"charges": "0/−1", "above_valence_edge_in_hse06_ev": 3.96, "below_conduction_edge_in_hse06_ev": 1.96, "above_valence_edge_in_r2scan_ev": 3.03}, {"charges": "+3/+1", "above_valence_edge_in_hse06_ev": 0.37, "below_conduction_edge_in_hse06_ev": 5.55, "above_valence_edge_in_r2scan_ev": -0.49, "notes_on_hse06": ["Here a carrier lies mainly on the film's atoms beyond the defect's first neighbours at charge +3, in a trap that the film has anyway or that the defect made."]}, {"charges": "+1/−1", "above_valence_edge_in_hse06_ev": 4.34, "below_conduction_edge_in_hse06_ev": 1.58, "above_valence_edge_in_r2scan_ev": 3.45}], "vertical_levels": [{"from_charge": "+2", "to_charge": "+1", "above_valence_edge_in_hse06_ev": 1.43, "below_conduction_edge_in_hse06_ev": 4.49}, {"from_charge": "0", "to_charge": "+1", "above_valence_edge_in_hse06_ev": 2.09, "below_conduction_edge_in_hse06_ev": 3.83}, {"from_charge": "0", "to_charge": "−1", "above_valence_edge_in_hse06_ev": 5.21, "below_conduction_edge_in_hse06_ev": 0.71}, {"from_charge": "−1", "to_charge": "0", "above_valence_edge_in_hse06_ev": 2.74, "below_conduction_edge_in_hse06_ev": 3.18}], "u_by_charge_in_hse06_ev": {"+1": 4.76, "0": -0.76}, "states_in_hse06": [{"charge": "+3", "unpaired_electrons": 0, "carriers": "some trapped elsewhere in the film", "lowest_of_the_charges_tried_at_fermi_levels": "below 0.37 eV", "formation_energy_in_r2scan_ev": -0.76, "correction_included_in_hse06_ev": 2.32, "bonds_of_the_added_Ag": "O at 2.22, O at 2.34 Å", "new_bonds_between_anions": ["O32–O66 at 1.46 Å"], "trapped_pairs": [{"what": "two holes, in a new bond", "mainly_on": [{"atom": "O32", "from_the_added_atom_angstrom": 6.9, "bonds": "O at 1.46, Si at 1.71, Hf at 2.16 Å"}, {"atom": "O66", "from_the_added_atom_angstrom": 7.2, "bonds": "O at 1.46, Hf at 2.21, Hf at 2.21 Å"}]}], "other_minima": [{"uncorrected_energy_over_this_in_hse06_ev": 0.41, "unpaired_electrons": 2}, {"uncorrected_energy_over_this_in_hse06_ev": 1.76, "unpaired_electrons": 0, "carriers": "on or beside the defect"}], "unpaired_electrons_tried_in_either_method": [0, 2], "starts": {"HSE06": 4, "r²SCAN": 24}, "largest_force_ev_per_angstrom": 0.037, "relaxed_positions_of_atoms_that_moved_over_0.15_angstrom": {"Hf2": [3.26, 7.73, 0.99], "Hf3": [5.65, 10.5, 0.34], "Hf6": [3.8, 9.48, 4.26], "Hf9": [7.43, 6.55, 9.07], "Hf10": [10.33, 3.27, 2.05], "Hf13": [11.18, 5.02, 4.75], "Hf14": [0.25, 3.09, 10.35], "Hf15": [1.71, 10.67, 9.24], "Hf17": [0.1, 0.34, 0.33], "O19": [3.47, 3.84, 8.39], "O20": [3.03, 6.38, 9.02], "O26": [10.71, 4.73, 9.99], "O27": [0.85, 6.03, 4.82], "O28": [8.05, 8.19, 4.88], "O29": [8.32, 10.96, 2.88], "O30": [1.55, 7.32, 7.0], "O32": [9.66, 6.25, 5.66], "O35": [11.16, 3.49, 5.99], "O38": [2.0, 0.82, 7.77], "O39": [5.9, 6.4, 5.48], "O40": [10.82, 8.27, 11.33], "O42": [5.69, 9.2, 1.82], "O43": [1.78, 1.78, 5.26], "O44": [7.13, 8.35, 10.01], "O45": [6.2, 1.06, 1.46], "O52": [11.81, 3.64, 3.41], "O54": [8.86, 1.93, 5.45], "O57": [8.61, 2.15, 1.5], "O58": [3.21, 10.47, 5.8], "O60": [1.47, 7.27, 0.33], "O61": [3.73, 11.01, 0.53], "O64": [4.04, 1.85, 6.62], "O66": [10.64, 5.92, 6.69], "O67": [5.94, 3.14, 7.82], "O68": [8.18, 7.7, 7.31], "O69": [1.62, 4.4, 10.15], "O70": [4.37, 8.25, 11.23], "O71": [11.6, 2.85, 8.53], "O73": [1.04, 9.64, 11.12], "O74": [3.07, 7.71, 4.84], "O77": [4.49, 4.27, 5.99], "O80": [9.28, 3.95, 3.81], "O81": [2.83, 8.9, 8.78], "O82": [7.1, 2.33, 3.61], "O83": [2.84, 9.23, 2.3], "O86": [10.09, 4.87, 0.92], "O87": [7.16, 4.12, 5.42], "O89": [1.17, 1.23, 10.56], "Si92": [7.44, 1.37, 2.38], "Si93": [8.1, 3.12, 4.61], "Si94": [0.46, 8.07, 11.04], "Si95": [2.71, 0.98, 6.34], "Si99": [9.13, 7.83, 6.01], "Si103": [1.95, 7.49, 8.53], "Si104": [4.47, 3.26, 7.25], "Si108": [1.59, 7.37, 5.37], "Ag109": [4.22, 2.48, 3.62]}}, {"charge": "+2", "unpaired_electrons": 1, "carriers": "on or beside the defect", "formation_energy_in_r2scan_ev": -1.27, "correction_included_in_hse06_ev": 1.32, "bonds_of_the_added_Ag": "O at 2.08, O at 2.22, O at 2.25 Å", "atoms_with_most_spin": [{"atom": "Ag109", "spin": 0.52}, {"atom": "O72", "spin": 0.16, "from_the_added_atom_angstrom": 2.1, "bonds": "Si at 1.64, Ag at 2.08, Hf at 2.31 Å"}, {"atom": "O43", "spin": 0.16, "from_the_added_atom_angstrom": 2.2, "bonds": "Si at 1.67, Hf at 2.10, Ag at 2.22 Å"}], "other_minima": [{"uncorrected_energy_over_this_in_hse06_ev": -0.31, "unpaired_electrons": 1, "carriers": "some trapped elsewhere in the film"}], "unpaired_electrons_tried_in_either_method": [1], "starts": {"HSE06": 2, "r²SCAN": 20}, "largest_force_ev_per_angstrom": 0.043, "relaxed_positions_of_atoms_that_moved_over_0.15_angstrom": {"O19": [3.38, 4.1, 8.26], "O38": [1.83, 0.91, 7.85], "O39": [5.73, 6.29, 5.46], "O43": [1.92, 1.93, 5.31], "O51": [1.36, 0.64, 1.92], "O59": [5.17, 4.49, 3.48], "O60": [1.67, 7.56, 0.47], "O61": [3.71, 10.84, 0.58], "O64": [4.02, 1.84, 6.92], "O67": [5.89, 3.45, 7.79], "O72": [3.66, 0.6, 3.29], "O77": [4.33, 4.02, 5.74], "O83": [2.84, 9.38, 2.52], "Si106": [2.94, 10.96, 1.98], "Ag109": [3.77, 2.46, 4.21]}}, {"charge": "+1", "unpaired_electrons": 0, "carriers": "on or beside the defect", "lowest_of_the_charges_tried_at_fermi_levels": "above 0.37 eV and below 4.34 eV", "formation_energy_in_r2scan_ev": -1.75, "correction_included_in_hse06_ev": 0.46, "bonds_of_the_added_Ag": "O at 2.18, O at 2.29 Å", "other_minima": [{"uncorrected_energy_over_this_in_hse06_ev": 0.26, "unpaired_electrons": 0}], "unpaired_electrons_tried_in_either_method": [0, 2], "starts": {"HSE06": 3, "r²SCAN": 17}, "largest_force_ev_per_angstrom": 0.024, "relaxed_positions_of_atoms_that_moved_over_0.15_angstrom": {"Ag109": [4.19, 2.51, 3.55]}}, {"charge": "0", "unpaired_electrons": 1, "carriers": "on or beside the defect", "formation_energy_in_r2scan_ev": 2.12, "bonds_of_the_added_Ag": "Hf at 3.29 Å", "atoms_with_most_spin": [{"atom": "Ag109", "spin": 0.61}], "unpaired_electrons_tried_in_either_method": [1], "starts": {"HSE06": 1, "r²SCAN": 21}, "largest_force_ev_per_angstrom": 0.01, "relaxed_positions_of_atoms_that_moved_over_0.15_angstrom": {"O47": [11.0, 2.38, 0.4], "O69": [1.6, 4.63, 10.12], "Ag109": [1.71, 4.36, 1.67]}}, {"charge": "−1", "unpaired_electrons": 0, "carriers": "on or beside the defect", "lowest_of_the_charges_tried_at_fermi_levels": "above 4.34 eV", "formation_energy_in_r2scan_ev": 5.15, "correction_included_in_hse06_ev": -0.09, "bonds_of_the_added_Ag": "Hf at 2.89, Hf at 3.05 Å", "unpaired_electrons_tried_in_either_method": [0], "starts": {"HSE06": 2, "r²SCAN": 23}, "largest_force_ev_per_angstrom": 0.016, "relaxed_positions_of_atoms_that_moved_over_0.15_angstrom": {"Hf10": [10.31, 3.34, 2.16], "Hf13": [11.39, 5.16, 5.34], "Hf14": [0.33, 3.34, 10.66], "O19": [3.44, 4.06, 8.29], "O21": [10.42, 0.5, 10.26], "O35": [10.95, 3.28, 6.22], "O47": [10.81, 2.31, 0.29], "O52": [11.58, 3.71, 3.76], "O66": [11.24, 5.56, 7.25], "O69": [1.57, 4.66, 9.96], "O71": [11.59, 2.75, 8.93], "Ag109": [1.31, 3.91, 1.63]}}]}